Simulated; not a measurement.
{"formula": "PaZrSe4", "space_group": "C2/m", "property": "one free layer's structure and bands, and the energy to peel it off the crystal", "method": {"name": "r²SCAN+rVV10", "program": "dft", "known_error": "Layers with moments or a Hubbard U are all but untested against measurement, and in our tests of r²SCAN+rVV10 on others its exfoliation energies lay within the wide scatter of measurements for three crystals and 35% under the one measurement for a fourth, and of gapless layers only graphene has been compared, whose work function it put 0.3 eV too low."}, "notes": ["The layer's values leave out spin–orbit coupling.", "The free layer keeps the order of spins that it has within the crystal, and no other was tried.", "r²SCAN can give a metal moments that the real one lacks, so the layer's may be false, and so may the bands that it has with them.", "With f moments and little or no gap, the free layer can settle with other f orbitals filled than the crystal has, which isn't checked directly, and which probably made an exfoliation energy about 75% too large in one test.", "The shortest contact between the crystal's layers is Se–Se.", "The layer was relaxed with about 14 Å of vacuum between its images, keeping its symmetry, and wasn't tested for distortions or unstable vibrations. Its cell is converged to about 0.3% by its stress, with any steps made between relaxations in fixed cells.", "The space group and the ground state are the bulk crystal's, as are the sizes of the errors in the later notes, though their warnings about the method hold for the layer too.", "The remaining notes are on the crystal's structure and ground state.", "Few compounds of Pa have been made, so a missing competing phase is likelier than usual.", "A partly filled 5f shell has several states in r²SCAN, and a calculation can end in one that is up to 0.1 eV per atom above the lowest, with another gap and another ranking of the magnetic orders.", "r²SCAN puts the filled 5f levels of protactinium too high and the empty ones too low, which can close a gap, and then makes its magnetic order unreliable.", "r²SCAN+rVV10 can give a metal moments that are too large, or that the real one lacks, and can choose the wrong order."], "caution": "Some of these results are doubtful; see the notes after them.", "values": {"exfoliation_energy_meV_per_Å2": 16.6, "exfoliation_energy_meV_per_atom": 75, "exfoliation_energy_from_a_better_stacking_meV_per_Å2": 17.5, "layer_band_gap_eV": 0.0, "layer_work_function_eV": 4.83, "layer_magnetic_order": "ferromagnetic", "layer_net_moment_μB_per_formula_unit": 1.0, "layer_thickness_between_outermost_nuclei_Å": 3.16, "layer_strain_when_freed_percent": 0.0, "layer_spacing_in_the_crystal_Å": 6.22, "shortest_contact_between_layers_Å": 3.84}, "structure": {"free_layer": {"layer_group_in_its_standard_setting": "p2/m11", "cell": {"a": 3.928, "b": 6.94, "gamma": 90.0}, "columns": ["element", "x", "y", "height_Å", "moment_within_its_sphere_μB"], "atoms": [["Pa", 0.0, 0.0, 0.0, 0.7], ["Zr", 0.5, 0.5, 0.0, 0.1], ["Se", 0.5, 0.1876, -1.578, -0.02], ["Se", 0.0, 0.6594, -1.533, -0.01], ["Se", 0.0, 0.3406, 1.533, -0.01], ["Se", 0.5, 0.8124, 1.578, -0.02]], "relaxed_in": "r²SCAN+rVV10"}, "bulk_crystal": {"cell": {"a": 12.699, "b": 3.928, "c": 6.94, "beta": 101.38}, "sites": [["Pa", "2a", 0, 0, 0], ["Zr", "2d", 0, 0.5, 0.5], ["Se", "4i", 0.1228, 0, 0.3859], ["Se", "4i", 0.3731, 0, 0.1408]], "relaxed_in": "r²SCAN+rVV10", "starting_structure": "a calculated one from the Alexandria database"}}, "ground_state": {"method": "r²SCAN+rVV10", "program": "dft", "energy_above_hull_meV_per_atom": 75, "magnetic_order": "ferromagnetic", "kind_of_order_is_decided_in_this_method": false}, "notes_on_the_results": {"notes": ["By an estimate from runs of rigid layers, the crystal would gain 0.9 meV/Å² by sliding its layers to another stacking.", "The layer's bands touch or nearly do, so in this method any gap is under 0.05 eV.", "The remaining notes are on the crystal's structure and ground state.", "The ground state's moments on protactinium are the spins alone, without the orbital moments that spin–orbit coupling brings. The real moments on protactinium, and their order, may be quite different, or they may vanish.", "The magnetic order is undecided, since the lowest states are too close to rank with confidence."]}, "run_times": {"this_property": ["r²SCAN+rVV10 single point, 9 runs (6 atoms, spin-polarised): from 15 s (112 k-points, cell with vacuum) to 65 s (1,232 k-points) on 16 vCPUs, summing to 6.8 min.", "r²SCAN+rVV10 relaxation in a fixed cell, 3 runs (6 atoms, 112 k-points, spin-polarised, cell with vacuum, 4 steps): 11 to 53 s each on 16 vCPUs, summing to 1.8 min.", "r²SCAN+rVV10 single point with band energies, 2 runs (6 atoms, 112 k-points, spin-polarised, cell with vacuum): 23 s (bands at 20 k-points) and 24 s (bands at 149 k-points) on 16 vCPUs (Intel Xeon).", "Together these used 2.5 vCPU-hours."]}}